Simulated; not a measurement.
{"material": "amorphous In₉₃Si₇ oxide", "nominal_atomic_percent": {"In": 36.69, "O": 60.55, "Si": 2.76}, "how_its_cells_were_made": "The learned potential PET-MAD-S 1.6 cooled 6 melts of about 99 atoms (starting temperature 3300 to 3500 K) at 72 to 76 K/ps, with its pressure corrected to DFT's, to 45% of their starting temperature, and then to 300 K in a few ps. VASP, in r²SCAN+rVV10 without spin, then relaxed each glass's atoms and volume at 0 K. Springs kept the hot anions from pairing. So fast a quench leaves more disorder than a real glass has, and the composition may really crystallise or unmix.", "cell": "Number 2 of 6. One cell's values scatter about the glass's.", "atoms_in_the_cell": {"In": 36, "O": 60, "Si": 3}, "structure": {"method": "A learned potential's quench, last relaxed in r²SCAN+rVV10 by our DFT code.", "cubic_cell_side_angstrom": 10.959, "positions_angstrom": {"In": [[6.21, 0.63, 0.7], [2.0, 2.25, 6.11], [7.55, 6.76, 7.28], [5.0, 3.57, 0.07], [7.6, 9.68, 6.11], [1.48, 4.12, 9.15], [7.91, 0.88, 3.51], [5.44, 5.77, 2.82], [10.53, 3.2, 3.89], [1.32, 10.06, 8.02], [9.2, 8.96, 1.32], [4.72, 2.76, 4.03], [3.77, 1.36, 8.66], [2.48, 2.32, 1.26], [6.96, 6.63, 10.57], [8.92, 6.45, 3.96], [8.8, 4.32, 9.17], [3.67, 6.7, 10.75], [3.37, 10.19, 0.3], [10.62, 7.23, 9.66], [4.59, 7.14, 5.62], [10.56, 1.31, 10.73], [0.34, 4.81, 1.17], [8.71, 9.8, 9.25], [10.68, 5.24, 6.5], [9.84, 1.81, 7.71], [5.36, 9.37, 8.64], [4.34, 10.7, 5.77], [8.06, 3.83, 1.87], [7.19, 3.86, 5.5], [6.94, 1.56, 8.43], [1.31, 8.23, 5.12], [4.96, 4.48, 7.64], [2.14, 5.16, 3.89], [6.24, 9.16, 2.96], [2.2, 10.7, 3.29]], "O": [[8.08, 7.73, 5.49], [5.28, 7.97, 10.24], [9.07, 10.73, 4.81], [10.76, 1.62, 5.84], [2.66, 6.68, 5.12], [9.39, 6.11, 8.05], [10.71, 3.67, 7.99], [5.27, 3.06, 6.09], [3.17, 4.64, 10.44], [7.59, 10.5, 1.95], [0.89, 2.9, 0.01], [9.27, 2.2, 2.56], [2.78, 8.28, 1.03], [10.95, 5.29, 10.21], [8.58, 7.97, 10.48], [6.11, 5.68, 6.14], [10.58, 8.98, 8.64], [8.44, 0.18, 7.56], [3.95, 6.38, 7.77], [6.73, 5.48, 8.8], [7.35, 8.7, 8.04], [1.38, 5.75, 7.66], [6.33, 10.55, 4.61], [3.11, 9.5, 4.62], [0.38, 9.97, 5.91], [4.87, 10.34, 1.75], [1.09, 3.92, 5.26], [6.71, 10.81, 9.82], [1.34, 3.56, 2.62], [1.02, 8.77, 3.03], [0.45, 0.85, 8.84], [7.98, 3.08, 7.37], [3.34, 10.12, 9.22], [1.89, 0.31, 1.33], [5.37, 5.67, 0.76], [6.79, 2.52, 3.86], [8.03, 7.86, 2.58], [2.09, 7.3, 9.53], [4.23, 3.05, 1.99], [0.05, 7.87, 0.81], [3.24, 1.38, 4.5], [3.98, 1.42, 10.77], [7.26, 5.1, 3.4], [9.65, 10.51, 0.08], [6.73, 2.6, 0.79], [9.19, 4.42, 5.19], [5.4, 2.93, 9.04], [2.13, 8.31, 7.15], [1.69, 6.24, 2.07], [2.64, 0.49, 7.01], [2.88, 3.16, 7.84], [4.17, 4.78, 4.07], [5.15, 7.6, 3.61], [8.91, 2.21, 9.7], [10.85, 6.66, 4.9], [5.18, 8.87, 6.57], [8.24, 5.01, 0.14], [9.85, 4.93, 2.6], [0.36, 0.61, 3.67], [5.36, 0.41, 7.55]], "Si": [[2.41, 6.94, 7.96], [1.37, 7.83, 1.76], [10.63, 0.17, 5.05]]}}, "density": {"method": "The volume that VASP's r²SCAN+rVV10 gave after the learned potential's quench.", "known_error": "It was 4% from the measured density (root mean square) in 45 oxide glasses and dense films.", "g_per_cm3": 6.53}, "thermal_conductivity": {"method": "Calculated by the harmonic theory of Allen and Feldman, in r²SCAN+rVV10 without spin, by our plane-wave PAW DFT code. That relaxed the cell's atoms again at its volume, to 0.003 eV/Å, and found its force constants by perturbation theory, at 500 eV and Γ. They were interpolated to 4×4×4 wavevectors, with the long-ranged forces of the Born charges. A mode's diffusivity sums its couplings to the others by the heat flux, and we gave that sum's delta function a Gaussian's standard deviation of 1 meV, which is four spacings of the lower half of the modes. The modes have Bose–Einstein statistics, and the structure is frozen at every temperature. Anharmonicity, the long free paths of sound waves, any electrons' heat and a film's interfaces are left out.", "known_error": "It usually reads low, and it failed its check on films. For about 55 bulk oxide glasses at room temperature, it gave a median 0.8 of the measured value, and 0.65 to 1.1 for eight in ten. About a quarter of those were measured as diffusivities, which we multiplied by our own heat capacities. For 19 oxide and nitride films the median was 0.8 too, but that range was 0.5 to 1.6, and it predicted the changes between one laboratory's films no better than assuming none. In–Zn and In–Ga–Zn oxides read 0.45 to 0.75, and no oxide of Hf or Zr could be checked. Other temperatures are nearly unchecked, and the cold values can be much lower still, as Si₃N₄'s was at 100 K.", "at_300_k_w_per_m_k": 0.729, "along_x_y_and_z_at_300_k_w_per_m_k": [0.705, 0.763, 0.718], "by_temperature_w_per_m_k": {"100 K": 0.423, "150 K": 0.549, "200 K": 0.633, "250 K": 0.69, "300 K": 0.729, "400 K": 0.775, "500 K": 0.8, "600 K": 0.814}}, "dielectric_response": {"method": "Perturbation theory in r²SCAN+rVV10 by our DFT code, on a shifted 2×2×2 mesh, with the ions' part from the harmonic modes at Γ. One soft mode can dominate that part in a cell.", "known_error": "These weren't themselves checked against measurements. In 356 oxide cells both constants were a median 2% above those of a method in VASP, whose static constant erred by about 25% against measured oxides. That one was 1.6 to 1.8 times too high for five of nine films with much La or Zr, and only 0.4 to 0.6 of the four highest measured constants, those of Nb₂O₅, SrTa₂O₆, LaLuO₃ and a bismuth borate.", "electronic_dielectric_constant": 4.33, "static_dielectric_constant": 15.0, "mean_born_charges_e": {"In": 3.24, "O": -2.11, "Si": 3.25}}, "run_times": ["r²SCAN+rVV10 relaxation, perturbation theory with a field and Allen–Feldman sums in our DFT code (99 atoms): 665 s on 16 vCPUs (AMD EPYC)."]}